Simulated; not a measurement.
{"formula": "Tl3OAt", "space_group": "P6_3/mmc", "property": "refractive index and optical absorption", "method": {"name": "r²SCAN with spin–orbit coupling, by independent particles, with the shift that would give HSE06's gap without the coupling, and without excitons, local fields or phonons", "program": "dft", "known_error": "In our tests it missed 15 measured gaps of compounds of Tl, Pb or Bi by 0.4 eV on average, mostly too low, and eight refractive indices were 4% too high."}, "notes": ["Each transition is smeared by 0.1 eV, which limits how well an onset is placed.", "In our tests on five halides of Tl or Pb, HSE06's gap with the coupling was 0.4 to 1.0 eV narrower than the measured one.", "The remaining notes are on the crystal's structure and ground state.", "Nearly all the compounds of At from which the hull is built are copies of like elements' compounds, so a missing competing phase is likelier than usual.", "Spin–orbit coupling, left out unless a result names it, is strong in At. In our r²SCAN tests it raised four astatides' formation energies by 0.2 eV per At atom, lowered KAtF₄'s by as much, and narrowed the astatides' gaps by up to 0.9 eV.", "The ground state's two gaps alone don't show whether spin–orbit coupling has inverted the bands.", "The gap in r²SCAN+rVV10 is typically 20 to 30% too narrow, by our tests.", "With spin–orbit coupling a gap in r²SCAN+rVV10 is usually too narrow, unless the bands are inverted, so it needn't be nearer the real one than the gap without."], "structure": {"cell": {"a": 7.251, "c": 6.414}, "sites": [["Tl", "6h", 0.8417, 0.6834, 0.25], ["O", "2a", 0, 0, 0], ["At", "2c", "1/3", "2/3", 0.25]], "relaxed_in": "r²SCAN+rVV10", "starting_structure": "a guess, made by putting other elements into another crystal's structure, with its cell estimated from like compounds, by learned potentials and a fit to DFT's volumes"}, "values": {"refractive_index_at_long_wavelengths": 3.13, "electronic_permittivity": 9.8, "refractive_index_at_589_nm": 4.04, "refractive_index_at_589_nm_by_polarisation": {"across c": 4.28, "along c": 3.53}, "birefringence_at_long_wavelengths": 0.375, "birefringence_at_589_nm": 0.751, "abbe_number": null, "onset_of_direct_absorption_at_1_per_μm_eV": 1.33, "onset_above_band_gap_eV": 0.03, "onset_of_direct_absorption_at_10_per_μm_eV": 1.9, "direct_absorption_at_589_nm_per_μm": 22, "efficiency_of_an_ideal_solar_cell_0.5_μm_thick_by_direct_absorption_percent": 31.9}, "ground_state": {"method": "r²SCAN+rVV10", "program": "dft", "energy_above_hull_meV_per_atom": 0, "magnetic_order": "none"}, "notes_on_the_results": {"notes": ["Every transition is moved up by 0.20 eV, which without the coupling would make the least direct gap 1.59 eV, as in HSE06. The coupling narrows r²SCAN's least direct gap by 0.29 eV, to 1.10 eV, which the shift makes 1.30 eV. It narrows r²SCAN's band gap by 0.29 eV, and the same change turns the 1.59 eV in HSE06 into 1.30 eV.", "Some polarisation reaches 1 per μm at 1.31 eV, and at 1.64 eV all of them do, a spread of 0.33 eV. By axis, it is first reached at 1.31 eV across c and 1.64 eV along c.", "Up to 8 eV, the mean ε₂, smoothed by 0.1 eV, has peaks of 10 at 2.3 eV and 11 at 3.3 eV.", "Light of 589 nm lies above the direct gap, so the index there is the real part of a complex one, which we haven't tested and which can change fast with the wavelength. The mean index doesn't rise from 656 nm to 486, where it is 3.96 and 3.33, so it has no Abbe number.", "Sunlight (AM1.5G) offers 35.7 mA/cm² above the band gap of 1.30 eV, of which a film 500 nm thick on a mirror, with no reflection at its front, absorbs 34.5. With only the radiative loss of a perfect absorber with that gap, a film's efficiency would be 31.9%.", "Without the coupling, by the same functional and shift, absorption would reach 1 per μm at 1.62 eV, which is 0.03 eV above its band gap of 1.59 eV; the spread between polarisations would be 0.52 eV; at 589 nm the absorption would be 4.1 per μm and the index 3.55; a film's efficiency would be 28.7%."]}, "run_times": {"this_property": ["r²SCAN single point, 2 runs (10 atoms): 11 s (4×4×4 k-mesh) and 16 s (150 k-points) on 4 vCPUs (Intel Xeon).", "r²SCAN single point with band energies, 2 runs (10 atoms, 4×4×4 k-mesh): 17 s (bands at 8 k-points) and 26 s (bands at 41 k-points) on 4 vCPUs (Intel Xeon).", "HSE06 single point with band energies (10 atoms, 80 k-points, bands at 2 k-points): 49 s on 16 vCPUs (Intel Xeon).", "r²SCAN+SOC single point with band energies (10 atoms, 4×4×4 k-mesh, with a search for the band edges over many further k-points): 1.8 min on 16 vCPUs (Intel Xeon).", "r²SCAN+SOC single point with independent-particle optics (10 atoms, 4×4×4 k-mesh, 20×20×20 k-mesh for the optics, 104 empty bands): 62 min on 32 vCPUs (Intel Xeon).", "r²SCAN single point with independent-particle optics (10 atoms, 4×4×4 k-mesh, 20×20×20 k-mesh for the optics, 52 empty bands): 5.1 min on 16 vCPUs (Intel Xeon).", "r²SCAN single point with independent-particle optics (10 atoms, 80 k-points, 52 empty bands, k·p interpolation between the k-points): 3.3 min on 4 vCPUs (Intel Xeon).", "Together these used 36 vCPU-hours."]}}